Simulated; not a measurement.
{"formula": "Y6Si2SbSe3", "space_group": "C2/m", "property": "plasma frequency and Fermi velocity", "method": {"name": "r²SCAN+rVV10", "program": "The DFT code and BoltzTraP2 26.3.1", "known_error": "In our tests on 28 metals, its plasma frequencies missed the measured ones by 13% in the median and were mostly too high, most of all in the magnets Fe and FeSn, at 1.7 and 2.6 times the measured."}, "notes": ["BoltzTraP2 interpolated the bands from 205 irreducible k-points. The sums over the Fermi surface are at 300 K, without spin–orbit coupling. The plasma frequency is Drude's, unscreened. All electrons are taken to have one mean free path λ, which isn't calculated. Correlations that make electrons heavier are left out."], "structure": {"cell": {"a": 18.11, "b": 4.145, "c": 8.327, "beta": 103.09}, "sites": [["Y", "4i", 0.1706, 0, 0.1003], ["Y", "4i", 0.1711, 0, 0.5762], ["Y", "4i", 0.4934, 0, 0.74], ["Si", "4i", 0.3329, 0, 0.665], ["Sb", "2a", 0, 0, 0], ["Se", "2c", 0, 0, 0.5], ["Se", "4i", 0.3357, 0, 0.166]], "relaxed_in": "r²SCAN+rVV10", "starting_structure": "a calculated one from the Alexandria database"}, "values": {"plasma_frequency_eV": 3.09, "rms_fermi_velocity_1e5_m_per_s": 7.1, "resistivity_times_mean_free_path_1e-16_ohm_m2": 37.7, "lowest_plasma_frequency_eV": 2.64, "highest_plasma_frequency_eV": 3.44, "resistivity_times_mean_free_path_along_best_axis_1e-16_ohm_m2": 31.8, "resistivity_times_mean_free_path_along_worst_axis_1e-16_ohm_m2": 48.8}, "ground_state": {"method": "r²SCAN+rVV10", "program": "dft", "energy_above_hull_meV_per_atom": 30, "magnetic_order": "none"}, "notes_on_the_results": {"notes": ["The plasma frequency is 3.44 eV along b, 3.13 at 5° from the normal to the ab plane and 2.64 at 5° from a, with a root mean square of 3.09. On their own k-mesh, these sums have 0.18 states per eV and atom at the Fermi level.", "The resistivity times λ is 31.8 × 10⁻¹⁶ Ω m² along b, 36.2 at 10° from the normal to the ab plane and 48.8 at 10° from a, with a harmonic mean of 37.7."]}, "run_times": {"this_property": ["r²SCAN+rVV10 single point with band energies, 3 runs (12 atoms, 160 k-points): from 13 s (bands at 82 k-points) to 22 s (bands at 320 k-points) on 16 vCPUs (AMD EPYC), summing to 52 s.", "BoltzTraP2, band interpolation and Boltzmann transport, 2 runs (12 atoms, 4 bands): 3 s (82 irreducible k-points) and 3 s (205 irreducible k-points) on 4 vCPUs (AMD EPYC).", "Together these used 14 vCPU-minutes."]}}